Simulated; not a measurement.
{"formula": "LaAgSn2", "space_group": "Cmcm", "property": "electric field gradients and quadrupole couplings", "method": {"name": "r²SCAN", "program": "dft", "known_error": "In our tests on 74 crystals, 83 quadrupole couplings of various elements lay typically 10% from the measured ones, and within 25% four times in five, though small ones can be far off."}, "notes": ["The gradients are for atoms at rest. Vzz is the tensor's principal value of largest size. A coupling is the size of eQVzz/h, for the isotope's tabulated quadrupole moment Q (Stone, IAEA, INDC(NDS)-0833, 2021). A site's number counts its element's sites in the structure's order.", "Spin–orbit coupling is left out, which can move the gradients at and beside Sn. In our tests it moved some heavy elements' by next to nothing, and Bi's in Bi₂Se₃ by over half."], "caution": "Some of these results are doubtful; see the notes after them.", "values": {"sites": {"La": {"Vzz_1e21_V_per_m2": 1.36, "asymmetry": 0.6, "Vzz_axis": "along b", "isotope": "139La", "quadrupole_coupling_size_MHz": 6.78, "highest_NQR_line_MHz": 1.4}, "Ag": {"Vzz_1e21_V_per_m2": 2.24, "asymmetry": 0.39}, "Sn1": {"Vzz_1e21_V_per_m2": 14.0, "asymmetry": 0.13}, "Sn2": {"Vzz_1e21_V_per_m2": -17.5, "asymmetry": 0.32}}}, "structure": {"cell": {"a": 4.532, "b": 19.639, "c": 4.802}, "sites": [["La", "4c", 0, 0.1025, 0.25], ["Ag", "4c", 0, 0.3292, 0.25], ["Sn", "4c", 0, 0.4635, 0.25], ["Sn", "4c", 0, 0.7467, 0.25]], "relaxed_in": "r²SCAN", "starting_structure": "a calculated one from the Alexandria database"}, "ground_state": {"method": "r²SCAN", "program": "dft", "energy_above_hull_meV_per_atom": 51, "magnetic_order": "none"}, "notes_on_the_results": {"notes": ["At Ag, Sn1 and Sn2, a coarser mesh of k-points may change the gradient by up to a quarter, or by 0.04 × 10²¹ V/m² where it is small."]}, "run_times": {"this_property": ["r²SCAN single point with electric field gradients, 2 runs (8 atoms): 16 s (1,080 k-points) and 29 s (1,944 k-points) on 16 vCPUs (Intel Xeon)."]}}